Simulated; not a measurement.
{"formula": "C12H16FeN2O8", "space_group": "P-1", "property": "effective masses", "method": {"name": "r²SCAN+rVV10 without spin–orbit coupling or phonons, as the bare bands' conductivity masses, averaged over each edge's carriers at 300 K", "program": "The DFT code and BoltzTraP2 26.3.1"}, "notes": ["A carrier's mass is the harmonic mean over directions.", "The distance to the next band is the least at one k-point, among the states within 0.1 eV of the edge.", "A density-of-states mass is that of one band with both spins which would hold as many carriers.", "The moments are held in their order, which a real crystal may have lost at 300 K. Another order, even of nearly the same energy, can halve or double a heavy mass.", "Values are capped at 50 mₑ. A heavier mass is only rough, and the interpolation's noise can make it far too light.", "Coordinates of k are in the reciprocal axes of the conventional cell.", "The remaining notes are on the crystal's structure and ground state.", "Without a U, the gap in r²SCAN+rVV10 of a compound with moments on an open d shell can be several times too narrow.", "r²SCAN+rVV10 can choose the wrong magnetic order, or give one to a crystal that really has none."], "caution": "Some of these results are doubtful; see the notes after them.", "structure": {"cell": {"a": 6.258, "b": 6.655, "c": 9.231, "alpha": 95.66, "beta": 104.73, "gamma": 113.82}, "sites": [["N", "2i", 0.2435, 0.1457, 0.2296], ["H", "2i", 0.0502, 0.9074, 0.691], ["H", "2i", 0.0733, 0.6589, 0.8794], ["H", "2i", 0.1224, 0.3264, 0.8545], ["H", "2i", 0.1626, 0.6632, 0.5557], ["H", "2i", 0.2002, 0.2023, 0.5857], ["H", "2i", 0.2634, 0.7627, 0.0487], ["H", "2i", 0.3506, 0.2723, 0.8718], ["H", "2i", 0.4382, 0.7825, 0.8267], ["Fe", "1a", 0, 0, 0], ["C", "2i", 0.1469, 0.1447, 0.3442], ["C", "2i", 0.2864, 0.2043, 0.4977], ["C", "2i", 0.3053, 0.6747, 0.2977], ["C", "2i", 0.3589, 0.7189, 0.581], ["C", "2i", 0.4609, 0.7295, 0.4627], ["C", "2i", 0.4888, 0.2175, 0.2679], ["O", "2i", 0.0737, 0.5882, 0.2671], ["O", "2i", 0.1759, 0.8016, 0.9571], ["O", "2i", 0.2243, 0.2668, 0.9182], ["O", "2i", 0.4164, 0.7222, 0.2002]], "relaxed_in": "r²SCAN+rVV10", "starting_structure": "a measured one from the Crystallography Open Database"}, "values": {"electron_mass_mₑ": 5.2, "electron_masses_by_direction_mₑ": {"at 16° from the normal to the ab plane": 2.2, "at 17° from a": 13, "at 14° from b": 16}, "electron_density_of_states_mass_mₑ": 3.7, "effective_density_of_conduction_states_at_300_K_per_cm3": 1.8e+20, "conduction_bottom_at": "zone-boundary point k = (0.5, 0, −0.5)", "distance_to_the_next_conduction_band_of_its_spin_eV": 0.07, "distance_to_the_conduction_bottom_of_the_other_spin_eV": 0.06, "hole_mass_mₑ": 41, "hole_masses_by_direction_mₑ": {"at 18° from the normal to the ab plane": 16, "at 7° from b": "over 50", "at 30° from [10−1]": "over 50"}, "hole_density_of_states_mass_mₑ": 12, "effective_density_of_valence_states_at_300_K_per_cm3": 1e+21, "valence_top_at": "zone-boundary point k = (0, 0.5, −0.5)", "distance_to_the_next_valence_band_of_its_spin_eV": 2.67, "distance_to_the_valence_top_of_the_other_spin_eV": 1.12}, "ground_state": {"method": "r²SCAN+rVV10", "program": "dft", "energy_above_hull_meV_per_atom": 149, "magnetic_order": "ferromagnetic", "kind_of_order_is_decided_in_this_method": false}, "notes_on_the_results": {"notes": ["Holes, whose edge lies at the zone-boundary point k = (0, 0.5, −0.5): 16.5 mₑ at 18° from the normal to the ab plane, 110 at 7° from b and 320 at 30° from [10−1], with a harmonic mean of 41.1. Their density-of-states mass, that of one band with both spins which would hold as many carriers as all their valleys do, is 11.7 mₑ. At the edge's own wavevector, the next band of its spin lies 2.86 eV lower. Among the states within 0.1 eV of the edge, that vertical distance falls to about 2.67 eV. The other spin's edge lies about 1.12 eV lower.", "The gap of these bands, 0.92 eV, is well under HSE06's, 2.18, but HSE06 can overstate the gaps of such compounds, so either may be the nearer.", "The remaining notes are on the crystal's structure and ground state.", "Its volume ends 6% smaller than in the measured structure from which it began. The calculation leaves out thermal and zero-point expansion.", "The magnetic order is undecided, since the lowest states are too close to rank with confidence."], "on_the_method": {"known_error": "We have no test on magnets or on crystals of molecules or on bands as narrow as its electrons' and holes', whose masses depend strongly on the functional, and whose real carriers often hop as small polarons."}}, "run_times": {"this_property": ["r²SCAN+rVV10 single point with band energies, 5 runs (39 atoms, 144 k-points, spin-polarised): from 35 s (bands at 85 k-points) to 1.8 min (bands at 320 k-points) on 16 vCPUs, summing to 6.6 min.", "BoltzTraP2, band interpolation and Boltzmann transport (39 atoms, 7 bands, 607 irreducible k-points): 6 s on 4 vCPUs (AMD EPYC).", "Together these used 1.8 vCPU-hours."]}}